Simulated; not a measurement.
{"formula": "Sb2Te3", "space_group": "C2/m", "property": "surface energy and band edges", "of": {"face": "(2 0 -1)", "termination": "Te, with Sb at 0.23 Å beneath it as cut"}, "method": {"name": "r²SCAN+rVV10 on a slab, with HSE06 for the band edges that are marked so", "program": "dft", "known_error": "In our tests on ten faces, ionisation energies were on average 0.4 eV off in HSE06 and 0.8 in r²SCAN, and up to 1.1 and 1.7 too low (MgO), and seven faces' affinities 0.3 and 0.4 eV off on average, and up to 0.9 and 1.2; the surface energy is untested."}, "notes": ["Layers, chains or molecules can stay where the learned potential left them, with forces under the limit, so the outer atoms' moves are unsure.", "The cut breaks no bond between nearest neighbours.", "The slab is bare and stoichiometric. A learned potential (PET-OMat) chose its cut and starting positions, from which r²SCAN+rVV10 relaxed it, with its middle held. A reconstruction may have been missed.", "The remaining notes are on the crystal's structure and ground state.", "The ground state's two gaps alone don't show whether spin–orbit coupling has inverted the bands.", "Without spin–orbit coupling, a narrow gap in r²SCAN+rVV10 of a compound of Sb, Te, Hg or Tl can be too wide as well as too narrow.", "With spin–orbit coupling a gap in r²SCAN+rVV10 is usually too narrow, unless the bands are inverted, so it needn't be nearer the real one than the gap without."], "caution": "Some of these results are doubtful; see the notes after them.", "structure": {"cell": {"a": 15.457, "b": 4.247, "c": 10.175, "beta": 95.4}, "sites": [["Sb", "4i", 0.0185, 0, 0.2855], ["Sb", "4i", 0.2352, 0, 0.6837], ["Te", "4i", 0.1698, 0, 0.1454], ["Te", "4i", 0.3638, 0, 0.5035], ["Te", "4i", 0.427, 0, 0.1381]], "relaxed_in": "r²SCAN+rVV10", "starting_structure": "a calculated one from the Materials Project", "slab": {"atoms": 40, "thickness_A": 25.7, "surface_cell": {"a": 4.25, "b": 12.37, "gamma": 80.1}}}, "values": {"surface_energy_J_per_m2": 0.24, "ionisation_energy_eV": 4.6, "electron_affinity_eV": 4.27, "ionisation_energy_hse06_eV": 4.67, "electron_affinity_hse06_eV": 4.16, "gap_at_face_eV": 0.33, "tensile_surface_stress_averaged_over_directions_N_per_m": -0.1, "outer_atoms_move_out_from_slab_middle_A": {"Te": 0.11}}, "ground_state": {"method": "r²SCAN+rVV10", "program": "dft", "energy_above_hull_meV_per_atom": 41, "magnetic_order": "none"}, "notes_on_the_results": {"notes": ["The values leave out spin–orbit coupling, which takes the crystal's gap from 0.33 to 0.22 eV, and can move both band edges. If it inverts the bands, the real face may have states that cross the gap.", "The remaining notes are on the crystal's structure and ground state.", "The crystal lies 41 meV per atom above another structure of this formula, a measured one (COD 9007590) in space group R-3m, whose strongest bonds, judged by their lengths, form layers."]}, "run_times": {"this_property": ["The learned potential PET-OMat, first guess at the structure, which DFT may not use (10 atoms): 8 s on 4 vCPUs (Intel Xeon).", "The learned potential PET-OMat, screening and relaxations of candidate slabs, 3 runs (at most 128 atoms): from 70 s (1 face) to 4.0 min (16 faces) on 16 vCPUs, summing to 7.0 min.", "r²SCAN+rVV10 relaxation in a fixed cell, 6 runs (cell with vacuum): from 17 s (30 atoms, 18 k-points, 2 steps) to 1.8 min (50 atoms, 12 k-points, 7 steps) on 16 vCPUs, summing to 5.7 min.", "r²SCAN+rVV10 single point, 8 runs: from 11 s (20 atoms, 28 k-points, cell with vacuum) to 44 s (50 atoms, 14 k-points, cell with vacuum) on 16 vCPUs, summing to 2.9 min.", "r²SCAN+rVV10 single point, 4 runs: from 15 s (20 atoms, 8 k-points, cell with vacuum) to 28 s (30 atoms, 4 k-points, cell with vacuum) on 4 vCPUs (AMD EPYC), summing to 92 s.", "r²SCAN+rVV10 single point with band energies, 3 runs (cell with vacuum): from 67 s (30 atoms, 28 k-points, bands at 35 k-points) to 2.1 min (40 atoms, 21 k-points, bands at 26 k-points) on 16 vCPUs, summing to 4.7 min.", "r²SCAN+rVV10 single point with band energies, 2 runs (10 atoms, 60 k-points, bands at 1 k-point): 11 to 12 s each on 4 vCPUs (AMD EPYC).", "HSE06 single point with band energies (10 atoms, 60 k-points, bands at 11 k-points): 54 s on 16 vCPUs (AMD EPYC).", "HSE06 single point, 3 runs (cell with vacuum): from 10 min (20 atoms, 8 k-points) to 65 min (30 atoms, 4 k-points) on 16 vCPUs (AMD EPYC), summing to 2.0 h.", "Together these used 37 vCPU-hours.", "These runs were for 3 cuts of its faces together."]}}